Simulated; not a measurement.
{"stack_from_the_bottom_up": "Si-terminated CoSi2(111) | about 3 O atoms per nm² | Si-terminated CoSi2(111)", "subject": "The electrical resistance and the adhesion of a join that holds foreign atoms, such as an etch, a precursor or the air leaves, as at the floor of a via in a chip's wiring.", "series": ["Conductors on both sides of about 3 O atoms per nm² (what changes is the conductor)", "O between two crystals of Si-terminated CoSi2(111) (what changes is its amount)", "About 3 foreign atoms per nm² between two crystals of Si-terminated CoSi2(111) (what changes is their element)"], "method": {"structure": "Plane-wave PAW r²SCAN in our DFT code, at 0 K, with a smooth cutoff centred on 540 eV and no spin–orbit coupling. The slab has 122 atoms and 61 Å², with vacuum beyond it and a dipole correction. Its crystals share one plane lattice, at which each bulk was relaxed along the normal. Each lead's outer planes keep that bulk's spacing, and the upper ones move as one block. The rest was relaxed with 14 k-points in the plane and 0.2 eV of Gaussian smearing, without spin.", "search": "The learned potentials PET-MAD-XS and PET-MAD proposed forms, in 1,620 relaxations and short anneals. Those varied each crystal's translation and twin, the foreign atoms' places, those of a compound's unlike atoms, and the number of each lead's atoms at its face (by whole formula units), which come from or go to its bulk. The first, independent searches ended 0.00, 0.02, 0.03 and 0.03 J/m² over PET-MAD's lowest, and others went on from their forms, so a lower one may well exist. r²SCAN relaxed 14 forms, and the lowest that kept both leads' crystals whole is given. The faces, their orientation and the repeat were chosen, and the foreign atoms were kept at the join and from forming a gas's molecules, so their loss wasn't tried.", "resistance": "Landauer transmission at zero bias between two semi-infinite perfect crystals, from plane-wave PAW DFT in our DFT code, in r²SCAN, PBEsol and LAK (the meta-GGA of Lebeda, Aschebrock and Kümmel), all on one structure. The junction's potential comes from a slab of 212 atoms, with about 15 Å or more of each crystal, k-points that span 38 Å or more, a Gaussian smearing of 0.1 eV and no search for lower electronic states. Each crystal's potential comes from a bulk run of its own. The plane waves fade out smoothly around 540 eV in r²SCAN, 510 eV in PBEsol and 570 eV in LAK. The conductance per area, G, is averaged over the electrons' energies at 300 K, with the atoms at rest, and is summed over 82 inequivalent k-points in r²SCAN, on a fixed mesh of 16×10. With G₁ and G₂ the perfect crystals' ballistic conductances, the specific resistance is 1/G − (1/G₁ + 1/G₂)/2, a formula that takes the arriving electrons' directions to be randomised. 1 fΩ m² is 10⁻¹⁵ Ω m².", "adhesion": "The work of separation is the least that was found for a cut at the join, with the foreign atoms free to take any place on either face, so a fast crack may need more. The leads' atoms only relax after each such move, though that can rebuild a face. None comes from or goes to the bulk on parting, so the faces keep any vacancies of the join. The potentials relaxed 755 partings, and r²SCAN their best 6. Those came from two independent searches, whose works differed by 0.22 J/m² (7.8%). They tried other places for the foreign atoms only in cuts that ran among them or within about a plane of the nearest, though then from any depth, and only relaxed the other cuts. Each half keeps the stack's plane lattice, and was shaken and relaxed by r²SCAN, with no other search for reconstructions. The energies are single points with 28 k-points and 0.15 eV of smearing, extrapolated to none, each with a search for lower electronic states, which tries other magnetic orders in r²SCAN only. PBEsol and RPBE use r²SCAN's structures, scaled evenly to their own mean volume of the two leads."}, "checks_and_errors": {"resistance": "This method missed its lab check. On sharp joins of 27 pairs of elemental metals, the main method differed from the resistances measured in cold, mostly sputtered multilayers by a factor of 1.8 on average, with 16 too high, and several off by over threefold. A magnet counted by a quarter of the sum of its two spins' resistances. Without the 4 pairs that mix most in those samples the mean factor was 1.6. Where two pairs' measurements differ by over 75%, it ordered them rightly 83% of the time. Through a layer of h-BN it was many orders of magnitude under the one measurement, whose transferred sheet may not have been in clean contact. We found no usable measurement for a conducting liner, a residue or a compound's join. As a second code, SIESTA with TBtrans repeated 88 of our smaller junctions in PBEsol, on the same structures and by the same formula. Of those, 53 had a liner or residue, and 81 were drawn at random. It gave no result on 2 more. It hadn't finished 2 more. Our DFT code's whole resistance differed from SIESTA's by a median 1.9%, and by at most 17%.", "adhesion": "Works of adhesion missed our lab check, on 12 similar pairs, nearly all with Cu. Clean cells at 0 K differed from the measurements, most of which were made hot, by 99% of their size on average (10 too high).", "our_tests_of_these_stacks": "In 12 stacks, longer leads with refined k-points moved the resistance by under 4%, but by 9% through graphene. In eight, denser k-points moved the work by under 1%. The structure is far less sure. Nearly tied forms have differed twofold in resistance. In ten such joins a repeat of 1.6 to 2 times the area, with nearly the same amount, changed the resistance by a median 11% and by up to 33%. It changed the work by a median 11% and by up to 43%, except that the weakest join's doubled. Those changes include any misses of the searches. In 12 drawn at random, a search of twice the effort from another seed ended over 0.01 J/m² lower twice and higher twice, by up to 0.09 J/m² (about 4% of a typical work). ", "limits": "A join with foreign atoms is in the lowest form that was found with the conductors' faces free to rearrange, and not as a process would leave it. Leads of one conductor are aligned or twinned, so their clean join has no ordinary grain boundary and little or no resistance, whereas two conductors' has its own. The repeat is too small for wide islands. Semilocal functionals can make an oxide or a halide conduct too well."}, "layers_in_r²SCAN": {"lower CoSi2": {"crystal": "fluorite", "surface_cells": 5, "principal_strains_in_the_plane_percent": [0.0, 0.0], "strain_along_the_normal_percent": 0.0}, "O": {"atoms": {"O": 2}, "atoms_per_nm2": 3.3, "range_of_their_heights_A": 0.93}, "upper CoSi2": {"crystal": "fluorite", "surface_cells": 5, "principal_strains_in_the_plane_percent": [0.0, 0.0], "strain_along_the_normal_percent": 0.0, "least_angle_between_its_closest_rows_and_those_of_the_crystal_below_deg": 0, "orientation": "the lower lead's"}, "the_conductor's_atoms_at_the_join_beyond_two_perfect_faces": 0}, "resistance": {"by_method": {"r²SCAN": {"specific_resistance_fOhm_m2": 1.61, "conductance_per_fOhm_m2": 0.3548, "perfect_crystal's_ballistic_conductance_per_fOhm_m2": 0.828, "percent_of_channels_reflected": 57.1, "change_in_the_resistance_on_every_other_k_point_percent": -0.4}, "PBEsol": {"specific_resistance_fOhm_m2": 1.56, "conductance_per_fOhm_m2": 0.3624, "perfect_crystal's_ballistic_conductance_per_fOhm_m2": 0.836, "percent_of_channels_reflected": 56.7, "change_in_the_resistance_on_every_other_k_point_percent": -0.1}, "LAK": {"specific_resistance_fOhm_m2": 1.67, "conductance_per_fOhm_m2": 0.3466, "perfect_crystal's_ballistic_conductance_per_fOhm_m2": 0.821, "percent_of_channels_reflected": 57.8, "change_in_the_resistance_on_every_other_k_point_percent": -0.7}}, "range_across_methods_as_percent_of_their_mean": 6.4, "what_it_adds_to_a_via_of_10_by_10_nm_in_r²SCAN_ohm": 16.1}, "adhesion": {"the weakest cut": {"work_of_separation_J_m2": {"r²SCAN": 2.77, "PBEsol": 2.87, "RPBE": 2.07}, "O_atoms_on_each_half": {"lower": 0, "upper": 2}, "outer_layers_of_each_relaxed_half_ending_at_its_face": {"lower": "5 Co / 5 Si / 5 Si / 5 Co / 5 Si", "upper": "5 Si / 1 Co / 5 Si / 5 Si + 4 Co + 1 O (over 1.1 Å) / 1 O"}, "work_functions_of_the_parted_faces_in_r²SCAN_eV": {"lower half": 5.16, "upper half": 4.67}}}, "other_low_forms": [{"r²SCAN_energy_over_the_given_form_J_m2": 0.006, "r²SCAN_specific_resistance_fOhm_m2": 1.36, "doubts": ["Some of these results are doubtful; see the notes after them."], "notes_on_the_results": {"doubts": ["In r²SCAN: a crystal's potential in the slab strays from its bulk's by over 0.15 eV somewhere, so the slab may be too short."]}}, {"r²SCAN_energy_over_the_given_form_J_m2": 0.036, "r²SCAN_specific_resistance_fOhm_m2": 1.25, "doubts": ["Some of these results are doubtful; see the notes after them."], "notes_on_the_results": {"doubts": ["In r²SCAN: a crystal's potential in the slab strays from its bulk's by over 0.15 eV somewhere, so the slab may be too short."]}}], "with_copper_for_comparison": {"Cu(111) | about 3 O atoms per nm² | Cu(111)": {"specific_resistance_fOhm_m2": {"r²SCAN": 0.345, "PBEsol": 0.337, "LAK": 0.352}, "work_of_separation_J_m2": {"r²SCAN": 2.54, "PBEsol": 2.65, "RPBE": 1.66}}}, "bonds_and_charges_in_r²SCAN": {"O": {"its_atoms": {"O": {"atoms": 2, "mean_bader_charge_e": -1.68}}, "their_neighbours": {"O-O": {"shortest_A": 2.5}, "O-Si": {"shortest_A": 1.64, "within_2.12_A": {"for_each_atom": 2.0, "mean_A": 1.66}}, "O-Co": {"shortest_A": 1.99, "within_2.35_A": {"for_each_atom": 0.5, "mean_A": 1.99}}}, "the_leads'_atoms_within_its_range_of_heights": {"Si": {"atoms": 5, "mean_bader_charge_e": 0.85}}, "the_leads'_atoms_that_it_touches_beyond_that_range": {"Si": {"atoms": 2, "mean_bader_charge_e": 1.14}, "Co": {"atoms": 1, "mean_bader_charge_e": -0.87}}}, "the leads' deeper relaxed planes": {"lower CoSi2": {"Si": {"atoms": 15, "mean_bader_charge_e": 0.57}, "Co": {"atoms": 5, "mean_bader_charge_e": -1.17}}, "upper CoSi2": {"Co": {"atoms": 6, "mean_bader_charge_e": -1.0}, "Si": {"atoms": 14, "mean_bader_charge_e": 0.57}}}, "net_bader_charge_e_per_nm2": {"O": -5.5}}, "notes": ["From the bottom up, the repeat's layers of atoms around the O are 5 Si / 5 Co + 5 Si (over 0.9 Å) / 5 Si + 1 O / 4 Co + 1 O / 5 Si / 1 Co / 5 Si / 5 Co / 5 Si, with 1.1, 1.9, 0.9, 0.8, 0.7, 0.8, 0.7 and 0.8 Å between their mean heights. The plane there that the fewest bonds between the leads' atoms cross has 104% as many as in the lower crystal, counting a bond as fading from 2.37 to 2.65 Å.", "In r²SCAN, PBEsol and LAK: a crystal's potential in the slab strays from its bulk's by over 0.15 eV somewhere, so the slab may be too short."], "structure": {"about": "The relaxed slab. Its first 30 atoms and its next 30 are perfect crystal, which the lower and the upper lead continue.", "cell_A": [[6.5102, 0.0, 0.0], [-3.2551, 9.3966, 0.0], [0.0, 0.0, 38.0]], "atoms_A": [["Si", 2.17, 7.517, 11.103], ["Si", 5.425, 1.879, 11.103], ["Si", -1.085, 5.638, 11.103], ["Si", 2.17, 0.0, 11.103], ["Si", 2.17, 3.759, 11.103], ["Co", 1.085, 5.638, 10.336], ["Co", 4.34, 0.0, 10.336], ["Co", 4.34, 3.759, 10.336], ["Co", -2.17, 7.517, 10.336], ["Co", 1.085, 1.879, 10.336], ["Si", 3.255, 5.638, 9.569], ["Si", 0.0, 0.0, 9.569], ["Si", 0.0, 3.759, 9.569], ["Si", 0.0, 7.517, 9.569], ["Si", 3.255, 1.879, 9.569], ["Si", 4.34, 0.0, 8.034], ["Si", 4.34, 3.759, 8.034], ["Si", -2.17, 7.517, 8.034], ["Si", 1.085, 1.879, 8.034], ["Si", 1.085, 5.638, 8.034], ["Co", 0.0, 7.517, 7.267], ["Co", 3.255, 1.879, 7.267], ["Co", 3.255, 5.638, 7.267], ["Co", 0.0, 0.0, 7.267], ["Co", 0.0, 3.759, 7.267], ["Si", 2.17, 7.517, 6.5], ["Si", 5.425, 1.879, 6.5], ["Si", -1.085, 5.638, 6.5], ["Si", 2.17, 0.0, 6.5], ["Si", 2.17, 3.759, 6.5], ["Si", 5.452, 1.996, 25.064], ["Si", -1.058, 5.754, 25.064], ["Si", 2.197, 0.116, 25.064], ["Si", 2.197, 3.875, 25.064], ["Si", 2.197, 7.634, 25.064], ["Co", 3.282, 1.996, 25.831], ["Co", 3.282, 5.754, 25.831], ["Co", 0.027, 0.116, 25.831], ["Co", 0.027, 3.875, 25.831], ["Co", 0.027, 7.634, 25.831], ["Si", 4.367, 3.875, 26.598], ["Si", -2.143, 7.634, 26.598], ["Si", 1.112, 1.996, 26.598], ["Si", 1.112, 5.754, 26.598], ["Si", 4.367, 0.116, 26.598], ["Si", 0.027, 0.116, 28.133], ["Si", 0.027, 3.875, 28.133], ["Si", 0.027, 7.634, 28.133], ["Si", 3.282, 1.996, 28.133], ["Si", 3.282, 5.754, 28.133], ["Co", 4.367, 0.116, 28.9], ["Co", 4.367, 3.875, 28.9], ["Co", -2.143, 7.634, 28.9], ["Co", 1.112, 1.996, 28.9], ["Co", 1.112, 5.754, 28.9], ["Si", 5.452, 1.996, 29.667], ["Si", -1.058, 5.754, 29.667], ["Si", 2.197, 0.116, 29.667], ["Si", 2.197, 3.875, 29.667], ["Si", 2.197, 7.634, 29.667], ["Si", 4.295, 3.764, 17.227], ["Si", -2.221, 7.537, 17.268], ["Si", 1.113, 1.847, 17.231], ["Si", 1.102, 5.645, 17.029], ["Si", 4.343, 0.045, 17.274], ["Co", 3.248, 1.89, 16.5], ["Co", 3.326, 5.657, 16.371], ["Co", 6.494, 0.007, 16.513], ["Co", -0.009, 3.752, 16.483], ["Co", -0.025, 7.536, 16.558], ["Si", 5.412, 1.876, 15.694], ["Si", -1.059, 5.651, 15.681], ["Si", 2.163, 0.007, 15.709], ["Si", 2.176, 3.762, 15.689], ["Si", 2.161, 7.54, 15.709], ["Si", 3.262, 5.644, 14.1], ["Si", -0.003, 0.01, 14.186], ["Si", 0.001, 3.754, 14.157], ["Si", -0.002, 7.534, 14.195], ["Si", 3.254, 1.879, 14.177], ["Co", 2.171, 3.755, 13.402], ["Co", 2.163, 7.532, 13.416], ["Co", 5.42, 1.878, 13.403], ["Co", -1.066, 5.651, 13.4], ["Co", 2.166, 0.005, 13.416], ["Si", 4.348, 3.764, 12.637], ["Si", -2.171, 7.528, 12.639], ["Si", 1.083, 1.878, 12.644], ["Si", 1.095, 5.646, 12.642], ["Si", 4.334, 0.005, 12.643], ["Si", 3.284, 5.681, 18.711], ["Si", -0.023, 0.06, 18.824], ["Si", -0.083, 3.518, 18.646], ["Si", -0.159, 7.773, 18.796], ["Si", 3.237, 1.923, 18.813], ["Co", 3.246, 5.715, 21.182], ["Co", 4.303, 0.033, 19.623], ["Co", 4.238, 3.812, 19.648], ["Co", -2.262, 7.54, 19.67], ["Co", 1.051, 1.959, 19.619], ["Si", 2.14, 7.708, 20.488], ["Si", 5.389, 1.895, 20.42], ["Si", -0.82, 6.092, 20.526], ["Si", 2.124, 0.105, 20.424], ["Si", 2.235, 3.613, 20.472], ["Si", 4.387, 3.768, 22.014], ["Si", -2.133, 7.74, 22.035], ["Si", 1.092, 1.963, 21.993], ["Si", 1.059, 5.786, 22.099], ["Si", 4.363, 0.101, 21.991], ["Co", 2.183, 3.919, 22.692], ["Co", 2.229, 7.583, 22.735], ["Co", 5.465, 1.955, 22.75], ["Co", -1.121, 5.753, 22.683], ["Co", 2.221, 0.141, 22.757], ["Si", 3.292, 5.738, 23.611], ["Si", 0.029, 0.1, 23.542], ["Si", 0.015, 3.859, 23.533], ["Si", 0.029, 7.639, 23.551], ["Si", 3.272, 2.022, 23.531], ["O", 1.61, 5.64, 18.633], ["O", -0.55, 4.796, 19.564]]}, "run_times": ["r²SCAN relaxation of a bulk crystal, in our DFT code (3 atoms): 11 s on 16 vCPUs (AMD EPYC).", "r²SCAN relaxation of the bulk crystals on their common plane lattice, in our DFT code (3 atoms): 12 s on 16 vCPUs (AMD EPYC).", "search for the stack's forms with the learned potentials PET-MAD-XS and PET-MAD, 7 runs (122 atoms): 1,223 to 2,791 s each on 16 vCPUs (AMD EPYC, Intel Xeon).", "r²SCAN relaxation of the stack, in our DFT code, 14 runs (119 to 128 atoms): 17 to 34 s each on one H200.", "r²SCAN single point of a strained bulk crystal, in our DFT code (3 atoms): 14 s on 16 vCPUs (AMD EPYC).", "r²SCAN single point, in our DFT code, 5 runs (60 to 122 atoms): 29 to 56 s each on one H200.", "search for the weakest cut with the learned potentials PET-MAD-XS and PET-MAD, 2 runs (122 atoms): 229 to 291 s each on 16 vCPUs (AMD EPYC).", "r²SCAN relaxation of one of the parted halves, in our DFT code, 12 runs (46 to 76 atoms): 9 to 16 s each on one H200.", "PBEsol relaxation of a bulk crystal, in our DFT code (3 atoms): 7 s on 16 vCPUs (Intel Xeon).", "PBEsol single point, in our DFT code, 3 runs (60 to 122 atoms): 16 to 39 s each on one H200.", "RPBE relaxation of a bulk crystal, in our DFT code (3 atoms): 9 s on 16 vCPUs (AMD EPYC).", "RPBE single point, in our DFT code, 3 runs (60 to 122 atoms): 16 to 36 s each on one H200.", "r²SCAN transmission in our DFT code, 3 runs (212 atoms): 69 to 78 s each on one H200.", "PBEsol transmission in our DFT code (212 atoms): 65 s on one H200.", "LAK transmission in our DFT code (212 atoms): 112 s on one H200."]}